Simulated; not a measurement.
{"formula": "Ag3TaTe2Se2", "space_group": "Cmm2", "property": "orbital make-up of the electronic states", "method": {"name": "r²SCAN+rVV10, with Löwdin's projections of the states", "program": "our DFT code", "known_error": "In our tests on 61 crystals, our DFT code and VASP agreed within 0.05 eV on a centre and 1 point on a share nine times in ten, but another choice of orbitals often changes a share by 10 to 60% of itself, and typically moves a centre by 0.1 eV, or by 0.3 for an early metal's d and 0.7 for a metal's p."}, "notes": ["Our DFT code projects the states on free atoms' orbitals, made orthogonal by Löwdin's method, and our own script averages over energy, so counts and shares are approximate.", "A shell's centre is the mean energy of the middle 80% of its filled states, over all its element's atoms, and its marks are the means around their 10% and 90% points. Its count includes its share of the bonds, so a formally empty shell has one too.", "Energies are from the valence-band top, and states are counted down to −12 eV, or −17 for Ta 5d, Te 5s, Te 5p and Se 4p. A shell may have gaps between its marks, so its centre is a mean and needn't be a level. Weight in a distant band can pull a mark far out, and the centre too.", "The shares of the highest filled and the lowest empty state are means over any states that are degenerate with them. Those within 0.3 eV can differ, since a flatter band nearby can outweigh that state.", "The rest of the states lies in shells that aren't named, such as most elements' outer s, or in no orbital, as between the atoms. Most metals' empty p shells aren't projected on, so their neighbours' counts and shares take in part of that weight.", "These states are calculated without spin–orbit coupling, which would split Se 4p, Ta 5d and Te 5p.", "The remaining notes are on the crystal's structure and ground state.", "r²SCAN+rVV10 puts Cu's and Ag's filled d levels too high, so such a compound's gap is typically 0.6 to 1.1 eV too narrow, and can close."], "structure": {"cell": {"a": 8.58, "b": 9.116, "c": 6.233}, "sites": [["Ag", "2a", 0, 0, 0], ["Ag", "4c", 0.25, 0.25, 0.4907], ["Ta", "2a", 0, 0, 0.4968], ["Te", "4d", 0.26, 0, 0.2484], ["Se", "4e", 0, 0.2191, 0.7258]], "relaxed_in": "r²SCAN+rVV10", "starting_structure": "a calculated one, made by putting other elements into a structure from the Materials Project or the Crystallography Open Database and relaxing it with the learned potential PET-OMat"}, "values": {"filled_shells": {"Ag 4d": {"electrons_per_atom": 9.8, "centre_eV": -4.29, "lower_mark_eV": -5.2, "upper_mark_eV": -2.4}, "Ta 5d": {"electrons_per_atom": 3.9, "centre_eV": -2.95, "lower_mark_eV": null, "upper_mark_eV": -1.5}, "Te 5s": {"electrons_per_atom": 1.8, "centre_eV": -11.26, "lower_mark_eV": -11.5, "upper_mark_eV": -7.0}, "Te 5p": {"electrons_per_atom": 4.5, "centre_eV": -2.62, "lower_mark_eV": -5.0, "upper_mark_eV": -0.7}, "Se 4p": {"electrons_per_atom": 4.6, "centre_eV": -3.23, "lower_mark_eV": -5.3, "upper_mark_eV": -0.9}}, "shares_within_0.3_eV_of_the_valence_band_top_percent": {"Te 5p": 51, "Se 4p": 26, "Ag 4d": 19, "Ta 5d": 1, "the rest": 3}, "shares_within_0.3_eV_of_the_conduction_band_bottom_percent": {"Ta 5d": 55, "Te 5p": 16, "Se 4p": 10, "Ag 4d": 5, "Te 5s": 1, "the rest": 13}, "shares_of_the_highest_filled_state_percent": {"Te 5p": 61, "Ag 4d": 18, "Se 4p": 18, "the rest": 2}, "shares_of_the_lowest_empty_state_percent": {"Ta 5d": 58, "Te 5p": 14, "Se 4p": 9, "Ag 4d": 6, "Te 5s": 1, "the rest": 13}}, "ground_state": {"method": "r²SCAN+rVV10", "program": "our DFT code", "energy_above_hull_meV_per_atom": 73, "magnetic_order": "none"}, "notes_on_the_results": {"notes": ["Part of Ta 5d lies far down, among the s bands, which pull its lower mark down to −7.3 eV, so that isn't given as a value."]}, "run_times": {"this_property": ["Our DFT code, r²SCAN+rVV10 single point with density of states (8 atoms, 4×4×4 k-mesh, 9×9×9 k-mesh for the density of states): 28 s on 16 vCPUs (AMD EPYC)."]}}